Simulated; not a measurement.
{"fragment": "SiHCl2", "formula": "SiHCl2", "covered_by": "Cl*, 10 in the cell, or 8.7 a nm²", "face": "NiSi₂(111)", "about": "Part of a network of reactions for the thermal atomic layer deposition of NiSi2 on itself. The slab was cut from the crystal at rev-vdW-DF2's lattice (a = 5.437 Å), and is 10.9 Å thick, with its lowest 50% of atoms held and Si outermost. In rev-vdW-DF2 it had the lowest surface energy of 18 endings of 9 low-index faces that aren't polar, each in its smallest cell, at chemical potentials midway between those of the film's equilibria with its two neighbouring solids. In rev-vdW-DF2's tests of this slab with Cl, CO and an adatom, a finer k-mesh than the energies' moved an energy of adsorption by up to 0.02 eV (2.5%), a wider cell (where the site was the same) by 0.009 eV (1.1%), and more held layers by 0.01 eV (1.2%), where the percentages are of those energies' mean size.", "method": "Plane-wave PAW DFT in our DFT code. rev-vdW-DF2 made the structures and vibrations, from starts that learned potentials proposed, and r²SCAN+rVV10, optB88-vdW and RPBE are single points on those structures. optB88-vdW is close kin to rev-vdW-DF2, so their agreement shows little. RPBE has no dispersion, so it binds large fragments too weakly, to the slab and to each other. A star marks what is adsorbed. Energies are electronic, with no zero-point energy unless they say so. PET-MAD ran with D3 dispersion. The slab is Ni36Si72, with its lowest 54 atoms held, in a cell of 1.15 nm² by 27.5 Å, with a dipole correction. Its k-mesh is 2×2 shifted for structures and 3×3 shifted for energies, which are extrapolated from a Gaussian smearing of 0.2 eV. Each energy had a search for lower electronic states. rev-vdW-DF2's also tested for a magnet, and the other methods have spin only where it found one. In a bond or a structure the slab's atoms are marked (s) and the layer's (l), and z is from the slab's highest atom under the layer alone. Atoms count as bonded within 1.22 times the sum of their covalent radii plus 0.1 Å, and hollows of different stacking aren't told apart. Wavenumbers are with the slab held still, so by the reduced mass the stretch of a bond to one of its atoms is too low, by up to about half where that atom is much the lighter. The layer is held still too, so the stretch of a heavy atom's bond to one of its light atoms can be several times too low. The layer's copies are spectators, and whatever the equation names is added to them. Every structure has that same count, which stay whole on the slab but are arranged anew, and its energy is taken against the layer alone, as its own search arranged it, which needn't be the lowest way. What is added can squeeze the spectators into the rest of a small cell, which can cost more than on a wide face at this coverage. Only a metal atom that is added, bare or in a complex, may bond to spectators, and not if one of its ligands is their like. Any other bond to one counts as another species, and so as another step. Whether such a layer would form, or last at a process's temperature, isn't tested here.", "the_layer_alone_in_rev-vdW-DF2": {"copies_by_their_bonds": {"Cl to 1 Si": 9, "Cl to 1 Ni and 1 Si": 1}, "it_rebuilds_the_face": "It moves atoms of the slab by up to about 1.0 Å."}, "known_errors": ["Against 9 binding energies of H, O and small molecules on Ru, Rh and Ir, derived from measurements, the mean absolute error was 0.33 eV (29% of the mean size) in rev-vdW-DF2, 0.49 (43%) in r²SCAN+rVV10, 0.33 (29%) in optB88-vdW and 0.29 (25%) in RPBE. In rev-vdW-DF2, all of them were too strong. RPBE's error is mostly that of NH₃ and two alkanes, which it binds too weakly or not at all. In rev-vdW-DF2, 7 differences between them of over 0.2 eV (0.61 on average) were 25% off, and 100% had the right sign. So rev-vdW-DF2 missed our pass mark (0.2 eV and 25%, with differences under 50% off and 85% right in sign). Trends between faces are barely tested. No measured case had a halogen, a precursor or a large ligand, or was on Mo or a compound.", "That check is of clean faces. Among spectators only two values were checked, water's binding among O on Ru and CO's barrier to burning among O on Rh (with 0.44 of a layer, against the measured 0.5), and the mean absolute error was 0.18 eV (20% of the mean size) in rev-vdW-DF2, 0.33 (37%) in r²SCAN+rVV10, 0.18 (21%) in optB88-vdW and 0.27 (30%) in RPBE. These are too few for a pass.", "A lower arrangement may exist. A fragment that is no step's reactant has seldom had such a start.", "Of 161 random states and tops on covered faces, a search twice as long from another seed found one lower by over 0.1 eV for 29 (18%), by 1.12 eV at most, and only a higher one for 25. It found one for 1 of the 2 that had none.", "In 14 random cases with no spin in the narrower cells, VASP's r²SCAN+rVV10 gave the saddles' heights over their two ends within 0.008 eV of this program's on average (1.0% of their mean size), and 0.04 eV at worst."], "search": "The learned potential PET-MAD relaxed 121 starts, and then 64 changes to the lowest. Some were set aside, as a spectator rose out of contact with the slab (24 starts); one of the slab's atoms left its site (2 starts); it bonded to a spectator (1 start); it broke up (1 start). Another learned potential relaxed the lowest again. DFT relaxed 2 of the proposed structures.", "reaction": "2 HCl(g) + SiH4(g) → SiHCl2* + 2.5 H2(g)", "its_energy_eV": {"covered": {"rev-vdW-DF2": -0.86, "r²SCAN+rVV10": -0.83, "optB88-vdW": -1.0, "RPBE": 0.54, "range": "1.54 eV, 191% of their mean size (0.17 eV without RPBE)", "signs": "differ, but only by RPBE's"}, "clean": {"rev-vdW-DF2": -2.42, "r²SCAN+rVV10": -2.57, "optB88-vdW": -2.54, "RPBE": -1.64}}, "rise_from_the_clean_face_eV": {"rev-vdW-DF2": 1.57, "r²SCAN+rVV10": 1.74, "optB88-vdW": 1.54, "RPBE": 2.18, "range": "0.64 eV, 36% of their mean size (0.20 eV without RPBE)", "signs": "agree"}, "in_rev-vdW-DF2": {"bonded": "Si to 1 Si", "bonded_on_the_clean_face": "Si to 1 Si", "bonds_to_the_slab_Å": {"Si2–Si(s)": [2.48]}, "own_bonds_Å": {"Cl1–Si2": 2.06, "Si2–H3": 1.48, "Si2–Cl4": 2.07}, "bader_charge_e": 0.03, "bader_charges_e": {"Cl1": -0.72, "Si2": 2.08, "H3": -0.61, "Cl4": -0.72}, "work_function_eV": {"the_layer_alone": 5.73, "with_it": 5.78}, "wavenumbers_cm-1": "56 74 89 105 112 209 273 496 528 736 754 2199", "to_the_nearest_spectators_Å": ["Si2–Cl(l) 3.20", "Cl1–Cl(l) 3.23", "Si2–Cl(l) 3.31"], "structure_Å": "Cl1 0.00 0.00 3.55; Si2 1.30 1.28 2.58; H3 2.67 0.87 2.97; Cl4 0.90 3.11 3.46; Si(s) 0.85 1.48 0.15; Cl(l) -1.03 2.42 0.72; Cl(l) -1.92 -1.47 1.41; Cl(l) 2.11 -1.71 1.43"}, "doubts": ["Some of these results are doubtful; see the notes after them."], "notes_on_the_results": {"doubts": ["SiHCl2*, with the layer, moves an atom of the slab by about 1.28 Å, so it doesn't simply lie on the face as that was cut.", "In rev-vdW-DF2 1 of 2 starts of SiHCl2* didn't stay as they were. The lowest of those moved an atom of the surface by 1.9 Å, 0.22 eV below the given state, which may be short-lived."]}, "run_times": ["a search for a fragment's layers with the learned potential PET-MAD (126 atoms): 3,204 s on 16 vCPUs (AMD EPYC).", "anneals by molecular dynamics, and relaxations with a learned potential, and not DFT (118 atoms): 46 s on one shared H100.", "relaxations with a learned potential, and not DFT, 2 runs (118 to 122 atoms): 1 s each on one shared H100.", "rev-vdW-DF2 relaxation of a slab in our DFT code, 5 runs (118 to 122 atoms): 68 to 122 s each on 16 vCPUs (AMD EPYC).", "rev-vdW-DF2 single point on a slab in our DFT code, with a search for lower electronic states, 3 runs (118 to 122 atoms): 37 to 468 s each on 16 vCPUs (AMD EPYC, Intel Xeon).", "a search for a fragment's poses with the learned potential PET-MAD (112 atoms): 816 s on 16 vCPUs (AMD EPYC).", "a search for a fragment's poses among spectators with the learned potential PET-MAD (122 atoms): 756 s on 16 vCPUs (AMD EPYC).", "r²SCAN+rVV10 single point on a slab in our DFT code, with a search for lower electronic states, 2 runs (118 to 122 atoms): 282 to 348 s each on 16 vCPUs (AMD EPYC, Intel Xeon).", "optB88-vdW single point on a slab in our DFT code, with a search for lower electronic states, 2 runs (118 to 122 atoms): 57 to 92 s each on 16 vCPUs (AMD EPYC).", "RPBE single point on a slab in our DFT code, with a search for lower electronic states, 2 runs (118 to 122 atoms): 56 to 75 s each on 16 vCPUs (AMD EPYC).", "rev-vdW-DF2 force constants of an adsorbate by finite differences in our DFT code (122 atoms): 569 s on 16 vCPUs (AMD EPYC)."]}